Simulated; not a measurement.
{"formula": "Ca2Pd3AgSn4", "space_group": "P-4m2", "property": "relaxed structure and formation energy", "method": {"name": "r²SCAN", "program": "dft", "known_error": "On alloys and other crystals with few anions or none in our tests, it missed measured formation enthalpies by 0.05 eV per atom and volumes by 1.5% on average. Its competing phases and elements may have used any of our builds. Put on one zero, their energies agreed within 0.13 meV per atom in nine of ten, but about one magnetic run in fifty ended in another state."}, "notes": ["A learned potential took the relaxation's first steps, and DFT finished it. No distortion of lower symmetry was looked for, except any that an order of spins or orbitals brings, so the crystal may be unstable against one.", "The values with spin–orbit coupling rest on a further run, with no atom moved. All the others leave it out.", "The hull is built from a list of measured and predicted phases of these elements, in the same method. Most of those were relaxed by a learned potential and then loosely by DFT, which in a few left the potential's cell as it was.", "In our tests the cohesive energies of 22 transition metals missed by 0.4 eV per atom on average, and a compound carries its elements' errors in proportion.", "The states at the Fermi level are averaged over about 0.1 eV.", "A label such as Pd1 counts that element's sites, in the structure's order.", "The formation energy is relative to fcc Ca, fcc Pd (ferromagnetic in r²SCAN, unlike the real metal; the moments lower that metal by about 10 meV per Pd atom), fcc Ag and grey Sn.", "Our list of phases has no other structure of this formula, so none was compared.", "r²SCAN puts grey tin, the reference for Sn, about 0.1 eV per atom too far below white tin, the metal (against the real difference in Mehl et al., arXiv:2010.07168). So a metal's formation energy can be about 0.1 eV too high for each Sn atom, as our fit to measured intermetallics also finds, with a wide scatter. That changes its energy above the hull only where elemental Sn is a competing phase."], "structure": {"cell": {"a": 4.54, "c": 11.022}, "sites": [["Ca", "2g", 0, 0.5, 0.2457], ["Pd", "1a", 0, 0, 0], ["Pd", "2g", 0, 0.5, 0.6301], ["Ag", "1b", 0.5, 0.5, 0], ["Sn", "1c", 0.5, 0.5, 0.5], ["Sn", "1d", 0, 0, 0.5], ["Sn", "2g", 0, 0.5, 0.8662]], "relaxed_in": "r²SCAN", "before_relaxation": {"source": "a calculated one from the Alexandria database", "space_group": "P-4m2", "cell": {"a": 4.541, "c": 11.237}, "sites": [["Ca", "2g", 0, 0.5, 0.246], ["Pd", "1a", 0, 0, 0], ["Pd", "2g", 0, 0.5, 0.6328], ["Ag", "1b", 0.5, 0.5, 0], ["Sn", "1c", 0.5, 0.5, 0.5], ["Sn", "1d", 0, 0, 0.5], ["Sn", "2g", 0, 0.5, 0.8662]]}}, "values": {"formation_energy_eV_per_atom": -0.59, "energy_above_hull_meV_per_atom": 44, "cohesive_energy_eV_per_atom": 3.83, "band_gap_eV": 0.0, "states_at_fermi_level_per_eV_per_atom": 0.42, "unenhanced_sommerfeld_coefficient_mJ_per_K2_per_mol_of_atoms": 0.99, "density_g_per_cm3": 7.18, "volume_Å3_per_atom": 22.72, "magnetic_order": "none", "formation_energy_with_spin_orbit_eV_per_atom": -0.587, "band_gap_with_spin_orbit_eV": 0.0, "states_at_fermi_level_with_spin_orbit_per_eV_per_atom": 0.42, "dimensions_of_bonding": 3, "is_polar": false, "nearest_neighbours_Å": {"Pd–Sn": 2.6, "Ag–Sn": 2.71, "Ca–Sn": 3.44}, "neighbours": {"Ca": "8 Sn (4 at 3.44 and 4 at 3.61 Å), 6 Pd (4 at 3.49 and 2 at 3.53 Å) and 2 Ag at 3.53 Å [1 more Sn at 4.18 Å]", "Pd1": "4 Sn at 2.71 Å, 4 Ag at 3.21 Å and 4 Ca at 3.53 Å", "Pd2": "5 Sn (1 at 2.60 and 4 at 2.68 Å) and 4 Ca at 3.49 Å", "Ag": "4 Sn at 2.71 Å, 4 Pd at 3.21 Å and 4 Ca at 3.53 Å", "Sn1 and Sn2": "4 Pd at 2.68 Å, 4 Sn at 3.21 Å and 4 Ca at 3.61 Å [distorted cuboctahedron]", "Sn3": "3 Pd (1 at 2.60 and 2 at 2.71 Å), 2 Ag at 2.71 Å and 4 Ca at 3.44 Å"}, "lowest_mixture_of_other_formulas": [{"formula": "Ca2Pd3Sn5", "space_group": "Cmc2_1", "share_of_atoms": 0.5, "formation_energy_eV_per_atom": -0.661, "structure_is_from": "Alexandria"}, {"formula": "CaPdSn", "space_group": "Pnma", "share_of_atoms": 0.3, "formation_energy_eV_per_atom": -0.843, "structure_is_from": "the Materials Project"}, {"formula": "PdSn", "space_group": "Pnma", "share_of_atoms": 0.1, "formation_energy_eV_per_atom": -0.503, "structure_is_from": "the Materials Project"}, {"formula": "Ag", "share_of_atoms": 0.1}], "energy_above_that_mixture_meV_per_atom": 44}, "notes_on_the_results": {"notes": ["No lower state came from starting with parallel spins."]}, "run_times": {"relaxation_and_ground_state": ["The learned potential PET-MAD, first guess at the structure, which DFT may not use (10 atoms): 13 s on 4 vCPUs (Intel Xeon).", "r²SCAN single point, 5 runs (10 atoms): from 8 s (144 k-points, light settings) to 21 s (384 k-points) on 4 vCPUs (AMD EPYC), summing to 78 s.", "r²SCAN relaxation (10 atoms, 192 k-points, 5 steps): 12 s on 16 vCPUs (AMD EPYC).", "r²SCAN single point with band energies (10 atoms, 196 k-points, bands at 121 k-points): 12 s on 16 vCPUs (AMD EPYC).", "r²SCAN single point with density of states (10 atoms, 147 k-points, 1,176-point k-mesh for the density of states): 22 s on 16 vCPUs (AMD EPYC).", "r²SCAN+SOC single point with density of states (10 atoms, 147 k-points, 1,176-point k-mesh for the density of states): 46 s on 16 vCPUs (AMD EPYC).", "Together these used 31 vCPU-minutes."]}}